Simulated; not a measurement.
{"formula": "CdRhF6", "space_group": "R-3", "property": "effective masses", "method": {"name": "r²SCAN without spin–orbit coupling or phonons, as the bare bands' conductivity masses, averaged over each edge's carriers at 300 K", "program": "The DFT code and BoltzTraP2 26.3.1", "known_error": "We have no test on magnets or on bands as narrow as its electrons' and holes', whose masses depend strongly on the functional, and whose real carriers often hop as small polarons."}, "notes": ["A carrier's mass is the harmonic mean over directions.", "The distance to the next band is the least at one k-point, among the states within 0.1 eV of the edge.", "A density-of-states mass is that of one band with both spins which would hold as many carriers.", "The moments are held in their order, which a real crystal may have lost at 300 K. Another order, even of nearly the same energy, can halve or double a heavy mass.", "Coordinates of k are in the reciprocal axes of the conventional cell.", "The remaining notes are on the crystal's structure and ground state.", "r²SCAN can choose the wrong magnetic order, or give one to a crystal that really has none."], "caution": "Some of these results are doubtful; see the notes after them.", "structure": {"cell": {"a": 5.123, "c": 14.452}, "sites": [["Cd", "3a", 0, 0, 0], ["Rh", "3b", 0, 0, 0.5], ["F", "18f", 0.0091, 0.3073, 0.4222]], "relaxed_in": "r²SCAN", "starting_structure": "a calculated one from the Materials Project"}, "values": {"electron_mass_mₑ": 14, "electron_masses_by_direction_mₑ": {"in the ab plane": 20, "along c": 8.9}, "electron_density_of_states_mass_mₑ": 7.9, "effective_density_of_conduction_states_at_300_K_per_cm3": 5.6e+20, "conduction_bottom_at": "Γ", "distance_to_the_next_conduction_band_of_its_spin_eV": 2.32, "distance_to_the_conduction_bottom_of_the_other_spin_eV": 2.0, "hole_mass_mₑ": 9.4, "hole_masses_by_direction_mₑ": {"in the ab plane": 8.3, "along c": 13}, "hole_density_of_states_mass_mₑ": 17, "effective_density_of_valence_states_at_300_K_per_cm3": 1.8e+21, "valence_top_at": "near k = (0.07, 0.2, 0.52)", "distance_to_the_next_valence_band_of_its_spin_eV": 0.0, "distance_to_the_valence_top_of_the_other_spin_eV": 0.33}, "ground_state": {"method": "r²SCAN", "program": "dft", "energy_above_hull_meV_per_atom": 0, "magnetic_order": "ferromagnetic", "kind_of_order_is_decided_in_this_method": false}, "notes_on_the_results": {"notes": ["The valence band comes within 0.02 eV of its top at Γ too.", "The gap of these bands, 0.37 eV, is well under HSE06's, 2.21, so their edges may be other states than the real ones, or have other shapes.", "The remaining notes are on the crystal's structure and ground state.", "The magnetic order is undecided, since the lowest states are too close to rank with confidence.", "The gap depends on the order: in r²SCAN and on the same k-points, another state, with opposed spins and no net moment, has a gap that is 0.07 eV wider.", "Without a U, the gap in r²SCAN of a compound with moments on an open d shell can be several times too narrow.", "The ground state leaves out spin–orbit coupling, which is strong on Rh, and can change or remove the moments, and with them the order and any gap."]}, "run_times": {"this_property": ["r²SCAN single point with band energies, 6 runs (8 atoms, 8×8×8 k-mesh, spin-polarised): from 7 s (bands at 1 k-point) to 15 s (bands at 320 k-points) on 16 vCPUs (AMD EPYC), summing to 66 s.", "BoltzTraP2, band interpolation and Boltzmann transport (8 atoms, 5 bands, 524 irreducible k-points): 10 s on 4 vCPUs (AMD EPYC).", "Together these used 18 vCPU-minutes."]}}